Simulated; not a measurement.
{"formula": "In5As3Se3", "space_group": "Pmm2", "property": "refractive index and optical absorption", "method": {"name": "r²SCAN+rVV10 by independent particles, moved to HSE06's gap, without excitons, local fields, phonons or spin–orbit coupling", "program": "dft", "known_error": "In our tests on 54 crystals with direct gaps over 1.2 eV, it missed the refractive index measured below the gap by 3% on average, while Abbe numbers were about a quarter too high, and absorption near the edge was often only half the measured."}, "caution": "Some of these results are doubtful; see the notes after them.", "values": {"refractive_index_at_long_wavelengths": 2.93, "electronic_permittivity": 8.6, "refractive_index_at_589_nm": 3.25, "refractive_index_at_589_nm_by_polarisation": {"along a": 3.17, "along b": 3.28, "along c": 3.3}, "birefringence_at_long_wavelengths": 0.02, "birefringence_at_589_nm": 0.13, "abbe_number": null, "onset_of_direct_absorption_at_1_per_μm_eV": 1.27, "onset_above_band_gap_eV": 0.4, "onset_of_direct_absorption_at_10_per_μm_eV": 2.47, "direct_absorption_at_589_nm_per_μm": 7.5, "efficiency_of_an_ideal_solar_cell_0.5_μm_thick_by_direct_absorption_percent": 21.5}, "structure": {"cell": {"a": 4.221, "b": 12.622, "c": 5.993}, "sites": [["In", "1a", 0, 0, 0], ["In", "2g", 0, 0.3454, 0.0093], ["In", "2h", 0.5, 0.1721, 0.5038], ["As", "1c", 0.5, 0, 0.2573], ["As", "2g", 0, 0.1735, 0.7608], ["Se", "1b", 0, 0.5, 0.7416], ["Se", "2h", 0.5, 0.351, 0.2812]], "relaxed_in": "r²SCAN+rVV10", "starting_structure": "a calculated one, made by putting other elements into a structure from the Materials Project or the Crystallography Open Database and relaxing it with the learned potential PET-OMat"}, "ground_state": {"method": "r²SCAN+rVV10", "program": "dft", "energy_above_hull_meV_per_atom": 15, "magnetic_order": "none"}, "notes_on_the_results": {"notes": ["Every transition is moved up by 0.48 eV, which makes the least direct gap 0.87 eV, as in HSE06. That is also its band gap.", "The transition across r²SCAN+rVV10's least direct gap, at Γ, is weak: its Kane energy 2|p|²/m is 0.48 eV, as a mean over polarisations (1.4 along a, 0.00 along b and 0.00 along c). The first transition at that point whose mean Kane energy is 1 eV or more lies 0.28 eV higher.", "Direct absorption that is under 1 per μm, but can still matter in a thick piece, begins at the least direct gap of 0.87 eV.", "Some polarisation reaches 1 per μm at 1.15 eV, and at 1.42 eV all of them do, a spread of 0.27 eV. By axis, it is first reached at 1.15 eV along a, 1.34 eV along b and 1.42 eV along c.", "Up to 8 eV, the mean ε₂, smoothed, has a peak of 15 at 5.2 eV.", "Light of 589 nm lies above the direct gap, so the index there is the real part of a complex one, which we haven't tested and which can change fast with the wavelength. The mean index rises by 0.1782 from 656 to 486 nm, for an Abbe number of 12.6, which doesn't count, since the crystal absorbs at or near those wavelengths.", "Sunlight (AM1.5G) offers 52.1 mA/cm² above the band gap of 0.87 eV, of which a film 500 nm thick on a mirror, with no reflection at its front, absorbs 40.2. With only the radiative loss of a perfect absorber with that gap, a film's efficiency would be 21.5%. That is as uncertain as the absorption near the edge.", "The shift exceeds the gap that it corrects, so the strength of the absorption near the edge is uncertain.", "The onsets share the error of HSE06's gap. In our tests on 27 semiconductors to which it gave under 1 eV, HSE06 missed the measured gap by 0.2 eV on average.", "The remaining notes are on the crystal's structure and ground state.", "In r²SCAN+rVV10, a gap as narrow as this crystal's is often half the real one, or less."]}, "run_times": {"this_property": ["HSE06 single point (11 atoms, 64 k-points): 24 s on 16 vCPUs (AMD EPYC).", "r²SCAN+rVV10 single point with independent-particle optics, 2 runs (11 atoms, 96 k-points): 35 s (1 k-point for the optics, 15 empty bands) and 9.2 min (57 empty bands) on 4 vCPUs (AMD EPYC).", "Together these used 46 vCPU-minutes."]}}